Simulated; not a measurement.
{"formula": "Sc2Sn", "space_group": "Pnma", "property": "electric field gradients and quadrupole couplings", "method": {"name": "r²SCAN", "program": "dft", "known_error": "In our tests on 74 crystals, none a known magnet or with a U, 83 quadrupole couplings lay typically 10% from the measured ones, but small ones can be far off, and in four salts with nearly degenerate d orbitals Fe's Mössbauer splittings were mostly 1.6 to 3 times too large."}, "notes": ["The gradients are for atoms at rest. Vzz is the tensor's principal value of largest size. A coupling is the size of eQVzz/h, for the isotope's tabulated quadrupole moment Q (Stone, IAEA, INDC(NDS)-0833, 2021). A site's number counts its element's sites in the structure's order.", "Spin–orbit coupling is left out, which can move the gradients at and beside Sn. In our tests it moved some heavy elements' by next to nothing, and Bi's in Bi₂Se₃ by over half.", "The gradients are those of the magnetic state, whose order, uneven filling of the orbitals or slight distortion can give a site a gradient or an asymmetry that the structure's symmetry forbids. Where it makes a site's atoms differ, the largest is given. An NQR line leaves out the hyperfine field of that order, which would split it."], "caution": "Some of these results are doubtful; see the notes after them.", "structure": {"cell": {"a": 6.287, "b": 4.588, "c": 9.56}, "sites": [["Sc", "4c", 0.0819, 0.25, 0.2086], ["Sc", "4c", 0.1607, 0.25, 0.5453], ["Sn", "4c", 0.1931, 0.25, 0.8695]], "relaxed_in": "r²SCAN", "starting_structure": "a calculated one from the Alexandria database"}, "values": {"sites": {"Sc1": {"Vzz_1e21_V_per_m2": -1.66, "asymmetry": 0.11, "Vzz_axis": "towards a neighbouring Sc", "isotope": "45Sc", "quadrupole_coupling_size_MHz": 8.83, "highest_NQR_line_MHz": 1.89}, "Sc2": {"Vzz_1e21_V_per_m2": -2.35, "asymmetry": 0.79, "Vzz_axis": "at 52° to its shortest bond (to Sn)", "isotope": "45Sc", "quadrupole_coupling_size_MHz": 12.5, "highest_NQR_line_MHz": 2.5}, "Sn": {"Vzz_1e21_V_per_m2": 10.8, "asymmetry": 0.55}}}, "ground_state": {"method": "r²SCAN", "program": "dft", "energy_above_hull_meV_per_atom": 43, "magnetic_order": "ferromagnetic", "kind_of_order_is_decided_in_this_method": false}, "notes_on_the_results": {"notes": ["At Sn, a coarser mesh of k-points may change the gradient by up to a quarter, or by 0.04 × 10²¹ V/m² where it is small.", "The remaining notes are on the crystal's structure and ground state.", "The magnetic order is undecided, since the lowest states are too close to rank with confidence. DFT often gives a metal weak moments that the real one lacks, so this one's may not be real."]}, "run_times": {"this_property": ["r²SCAN single point with electric field gradients, 2 runs (12 atoms, spin-polarised): 36 s (320 k-points) and 61 s (700 k-points) on 16 vCPUs (AMD EPYC)."]}}